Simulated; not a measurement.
{"formula": "Rb3PuCl6", "space_group": "P2_1/c", "property": "electric field gradients and quadrupole couplings", "method": {"name": "r²SCAN+U (U = 1 eV on Pu)", "program": "dft", "known_error": "In our tests on 74 crystals, none a known magnet or with a U, 83 quadrupole couplings lay typically 10% from the measured ones, but small ones can be far off, and in four salts with nearly degenerate d orbitals Fe's Mössbauer splittings were mostly 1.6 to 3 times too large."}, "notes": ["The gradients are for atoms at rest. Vzz is the tensor's principal value of largest size. A coupling is the size of eQVzz/h, for the isotope's tabulated quadrupole moment Q (Stone, IAEA, INDC(NDS)-0833, 2021). A site's number counts its element's sites in the structure's order.", "Spin–orbit coupling is left out, which can move the gradients at and beside Pu. In our tests it moved some heavy elements' by next to nothing, and Bi's in Bi₂Se₃ by over half.", "The gradients are those of the magnetic state, whose order, uneven filling of the orbitals or slight distortion can give a site a gradient or an asymmetry that the structure's symmetry forbids. Where it makes a site's atoms differ, the largest is given. An NQR line leaves out the hyperfine field of that order, which would split it.", "The remaining notes are on the crystal's structure and ground state.", "With spin–orbit coupling a gap in r²SCAN+U is usually too narrow, so it needn't be nearer the real one than the gap without.", "r²SCAN+U can choose the wrong magnetic order, or give one to a crystal that really has none."], "caution": "Some of these results are doubtful; see the notes after them.", "structure": {"cell": {"a": 7.748, "b": 8.292, "c": 13.207, "beta": 123.48}, "sites": [["Rb", "2a", 0, 0, 0], ["Rb", "4e", 0.2133, 0.0728, 0.742], ["Pu", "2d", 0.5, 0, 0.5], ["Cl", "4e", 0.1599, 0.1768, 0.4465], ["Cl", "4e", 0.2566, 0.7291, 0.4233], ["Cl", "4e", 0.4001, 0.0604, 0.2709]], "relaxed_in": "r²SCAN+U (U = 1 eV on Pu)", "starting_structure": "a calculated one from the Alexandria database"}, "values": {"sites": {"Rb1": {"Vzz_1e21_V_per_m2": -1.66, "asymmetry": 0.8, "isotope": "87Rb", "quadrupole_coupling_size_MHz": 5.36, "highest_NQR_line_MHz": 2.95}, "Rb2": {"Vzz_1e21_V_per_m2": 2.27, "asymmetry": 0.79, "isotope": "87Rb", "quadrupole_coupling_size_MHz": 7.33, "highest_NQR_line_MHz": 4.03}, "Pu": {"Vzz_1e21_V_per_m2": null}, "Cl1": {"Vzz_1e21_V_per_m2": 1.9, "asymmetry": 0.65, "Vzz_axis": "towards a neighbouring Pu", "isotope": "35Cl", "quadrupole_coupling_size_MHz": 3.76, "highest_NQR_line_MHz": 2.01}, "Cl2": {"Vzz_1e21_V_per_m2": 3.84, "asymmetry": 0.32, "Vzz_axis": "towards a neighbouring Pu", "isotope": "35Cl", "quadrupole_coupling_size_MHz": 7.59, "highest_NQR_line_MHz": 3.86}, "Cl3": {"Vzz_1e21_V_per_m2": 3.3, "asymmetry": 0.37, "Vzz_axis": "towards a neighbouring Pu", "isotope": "35Cl", "quadrupole_coupling_size_MHz": 6.52, "highest_NQR_line_MHz": 3.33}}}, "ground_state": {"method": "r²SCAN+U", "program": "dft", "energy_above_hull_meV_per_atom": 18, "magnetic_order": "ferromagnetic", "kind_of_order_is_decided_in_this_method": false}, "notes_on_the_results": {"notes": ["In 10²¹ V/m², Vzz comes out as +6.46 (asymmetry 0.88) at Pu. That isn't given as a value, since the f shell may be partly filled, and this calculation can't be relied on for which of its orbitals are filled.", "By Löwdin's projections, Cl1's p orbital along the axis of Vzz holds 1.84 electrons, and the two across it 1.89 each on average; Cl2's p orbital along the axis of Vzz holds 1.81 electrons, and the two across it 1.89 each on average; Cl3's p orbital along the axis of Vzz holds 1.82 electrons, and the two across it 1.89 each on average. These counts move charge from anions to cations, so they compare only between sites with like neighbours, and to about 0.03 electron. In our tests an imbalance of under 0.2 electron followed the gradient poorly.", "Where the asymmetry is near 1, Vzz's sign and axis say little.", "The remaining notes are on the crystal's structure and ground state.", "The ground state's moments on plutonium are the spins alone, without the orbital moments that spin–orbit coupling brings. The real moments on plutonium, and their order, may be quite different, or they may vanish.", "The magnetic order is undecided, since the lowest states are too close to rank with confidence. The spins lie 7.7 Å or more apart and hardly couple, so they would be paramagnetic at all but the lowest temperatures.", "The electrons with a U may settle in several states, and this is the lowest that a search found in this cell."]}, "run_times": {"this_property": ["r²SCAN+U single point with electric field gradients (20 atoms, 64 k-points, spin-polarised): 2.8 min on 16 vCPUs (Intel Xeon).", "r²SCAN+U single point (20 atoms, 64 k-points, spin-polarised): 2.5 min on 16 vCPUs (Intel Xeon).", "Together these used 84 vCPU-minutes."]}}